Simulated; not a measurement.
{"formula": "SrPdSn3", "space_group": "I4mm", "property": "surface energy and work function", "of": {"face": "(1 0 1)", "terminations": ["Sn, with Pd at 0.46 Å beneath it as cut", "Sr, with Sn at 1.11 Å and Sn at 1.84 Å beneath it as cut"]}, "method": {"name": "r²SCAN on a slab", "program": "dft", "known_error": "In our r²SCAN tests, work functions were 0.2 eV too low on average and up to 0.7 (37 faces of 16 crystals), and five elements' mean surface energies within 21% of measurement; compounds' are untested."}, "notes": ["The surface stress is rough: in our test on one face of a metal, it went from 0.8 to 1.9 N/m with the mesh and the thickness.", "The cut breaks 20.2 Sr–Sn (3.55 to 3.72 Å), 10.1 Sn–Sn (3.05 to 3.42 Å), 6.7 Sr–Pd (3.79 Å) and 3.4 Pd–Sn (2.68 Å) bonds per nm², for the two new faces together.", "The slab's two sides differ, so its energy and stress are their means, and any pair of numbers is in the order of the terminations.", "The slab is bare and stoichiometric. A learned potential (PET-OMat) chose its cut and starting positions, from which r²SCAN relaxed it, with its middle held. A reconstruction may have been missed, and no other thickness was tried.", "The values leave out spin–orbit coupling."], "structure": {"cell": {"a": 4.831, "c": 11.286}, "sites": [["Sr", "2a", 0, 0, 0], ["Pd", "2a", 0, 0, 0.3535], ["Sn", "2a", 0, 0, 0.585], ["Sn", "4b", 0, 0.5, 0.2498]], "relaxed_in": "r²SCAN", "starting_structure": "a measured one from the Crystallography Open Database", "slab": {"atoms": 20, "thickness_A": 17.8, "surface_cell": {"a": 4.83, "b": 6.6, "gamma": 111.5}}}, "values": {"mean_surface_energy_J_per_m2": 0.72, "work_function_eV": [4.48, 2.49], "mean_tensile_surface_stress_averaged_over_directions_N_per_m": 0.8, "outer_atoms_move_out_from_slab_middle_A": [{"Sn": -0.07}, {"Sr": -0.52}]}, "ground_state": {"method": "r²SCAN", "program": "dft", "energy_above_hull_meV_per_atom": 0, "magnetic_order": "none"}, "notes_on_the_results": {"notes": ["Another cut of this face gives 0.67 J/m², as the mean of its two sides."]}, "run_times": {"this_property": ["The learned potential PET-OMat, first guess at the structure, which DFT may not use (5 atoms): 8 s on 4 vCPUs (AMD EPYC).", "The learned potential PET-OMat, screening and relaxations of candidate slabs, 3 runs (at most 112 atoms): from 29 s (1 face) to 99 s (12 faces) on 16 vCPUs, summing to 2.7 min.", "r²SCAN relaxation in a fixed cell, 5 runs (cell with vacuum): from 30 s (15 atoms, 64 k-points, 6 steps) to 2.2 min (40 atoms, 24 k-points, 5 steps) on 16 vCPUs (AMD EPYC), summing to 6.8 min.", "r²SCAN single point, 7 runs: from 20 s (15 atoms, 144 k-points, cell with vacuum) to 3.2 min (40 atoms, 54 k-points, cell with vacuum) on 16 vCPUs (AMD EPYC), summing to 11 min.", "r²SCAN single point, 3 runs (5 atoms): from 40 s (12×12×12 k-mesh) to 2.9 min (1,656 k-points) on 4 vCPUs (AMD EPYC), summing to 5.7 min.", "Together these used 5.8 vCPU-hours.", "These runs were for 5 cuts of its faces together."]}}